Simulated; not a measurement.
{"formula": "BaO", "space_group": "Fm-3m", "property": "the electronic and static permittivities, Born charges and optical vibrations at Γ", "method": {"name": "the dielectric response, starting from the crystal as relaxed in revPBE+D3", "program": "our DFT code", "run_in": "revPBE+D3", "as_run": ["Our DFT code calculated the response to a field and the vibrations at Γ by perturbation theory in revPBE+D3, for the relaxed crystal."], "by_quantity": ["birefringence: revPBE+D3, of the electrons alone, at long wavelengths; in size", "refractive index: revPBE+D3, of the electrons alone, at long wavelengths"], "in_general": "Perturbation theory gives the electronic permittivity and, except in most magnets, the Born charges. Where it can't take the ground state's functional, another stands in. Harmonic vibrations give the ions' part. Against measurements, r²SCAN's electronic permittivity was typically 5% off (HSE06's 2%), at worst 31% high or 66% low, and the top frequency 3%. Across 120 crystals, r²SCAN's static permittivity was typically 4% off below 20, and 21% above. Our DFT code gives the electrons' response and force constants. A repeat uses VASP. Our own scripts take slopes where runs give only forces or Berry phases, impose symmetry and sum rules, find the modes, and apply Gonze and Lee's formulas."}, "notes": ["Our DFT code calculated the response to a field and the vibrations at Γ by perturbation theory in revPBE+D3, for the relaxed crystal."], "structure": {"cell": {"a": 5.541}, "sites": [["Ba", "4a", 0, 0, 0], ["O", "4b", 0.5, 0.5, 0.5]], "relaxed_in": "revPBE+D3", "starting_structure": "a measured one from the Crystallography Open Database"}, "values": {"electronic_permittivity": 4.15, "static_permittivity": 84.1, "refractive_index": 2.038, "birefringence": 0, "lowest_optical_vibration_at_Γ_in_cm⁻¹": 88, "highest_vibration_at_Γ_without_the_longitudinal_shift_in_cm⁻¹": 88, "highest_vibration_at_Γ_with_the_longitudinal_shift_in_cm⁻¹": 394}, "notes_on_the_results": {"notes": ["Electronic permittivity ε∞, with the ions held: 4.15. Well below the gap and above the vibrations, the mean gives a refractive index of 2.038.", "Born charges in e, as means over directions: Ba +2.75, O −2.75.", "Static permittivity, with the ions free and the cell held: 84.1. The ions' part comes from the vibration at 88 cm⁻¹, whose kinetic energy is 90% O and 10% Ba.", "Optical vibrations at Γ, without the longitudinal shift, in cm⁻¹: 88* (×3). Those marked * are infrared-active. With the field that a long polar wave brings, the highest frequency in any direction is 394 cm⁻¹."]}, "run_times": {"this_calculation": ["Our DFT code, revPBE+D3 DFPT Γ-point phonons, permittivity and Born charges with their ground state (2 atoms, 7×7×7 k-mesh, 8×8×8 k-mesh for the field's response in a reduced basis): 7 s on 4 vCPUs (Intel Xeon)."]}}